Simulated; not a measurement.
{"formula": "BaV2O5(SeO3)", "space_group": "Pnma", "property": "relaxed structure and ground state", "method": {"name": "vdW-DF2", "program": "VASP 6.6.1", "in_general": "The crystal is relaxed with density functional theory in VASP, a plane-wave PAW code, using vdW-DF2, a nonlocal van der Waals functional, with spin. DFT starts from a learned potential's guess (PET-MAD or PET-OMat) where that lies near the starting structure, and from the starting structure too where the guess goes far. A few collinear magnetic orders are tried wherever a moment survives, and the relaxation keeps the starting symmetry unless such an order lowers it. All this is at 0 K, for perfectly ordered crystals, without zero-point energy, spin–orbit coupling or a Hubbard U. VASP gives the energies, forces and stresses, and our own optimiser moves the atoms and the cell, with the stress corrected for the finite cutoff."}, "values": {"volume_Å3_per_atom": 15.2, "density_g_per_cm3": 4.06, "formation_energy_eV_per_atom": -2.412, "band_gap_eV": 1.73, "least_direct_gap_eV": 1.75, "magnetic_order": "none"}, "structure": {"cell": {"a": 14.244, "b": 5.512, "c": 9.293}, "sites": [["Ba", "4c", 0.0784, 0.25, 0.2018], ["V", "4c", 0.2874, 0.25, 0.4464], ["V", "4c", 0.34, 0.25, 0.0304], ["Se", "4c", 0.1037, 0.25, 0.7847], ["O", "4c", 0.2771, 0.25, 0.1859], ["O", "4c", 0.3026, 0.25, 0.6193], ["O", "4c", 0.4532, 0.25, 0.0751], ["O", "4c", 0.4857, 0.25, 0.739], ["O", "8d", 0.1104, 0.0004, 0.9121], ["O", "8d", 0.1938, 0.0136, 0.4244]], "relaxed_in": "vdW-DF2", "starting_structure": "a measured one from the Crystallography Open Database", "before_relaxation": {"space_group": "Pnma", "cell": {"a": 13.929, "b": 5.379, "c": 8.985}, "sites": [["Ba", "4c", 0.0768, 0.25, 0.1924], ["V", "4c", 0.2851, 0.25, 0.4332], ["V", "4c", 0.3419, 0.25, 0.0232], ["Se", "4c", 0.1009, 0.25, 0.779], ["O", "4c", 0.2772, 0.25, 0.18], ["O", "4c", 0.3011, 0.25, 0.6082], ["O", "4c", 0.4542, 0.25, 0.073], ["O", "4c", 0.4826, 0.25, 0.74], ["O", "8d", 0.1099, 0.0047, 0.9034], ["O", "8d", 0.1913, 0.0127, 0.4135]]}}, "measured": ["Measured at an unlisted temperature: a = 13.929 Å, b = 5.379 Å and c = 8.985 Å (Yeon et al., Inorganic Chemistry, 2011; COD 4327889). The relaxed volume is 8.4% larger. In the measured cell, the relaxed fractional coordinates put every atom within 0.13 Å of its measured place."], "notes_on_the_results": {"notes": ["Relaxed BaV₂O₅(SeO₃): space group Pnma, 48 atoms in the primitive cell, 15.20 Å³ per atom, 4.06 g/cm³", "Neighbours: Ba has 12 O at 2.73 to 3.32 Å. V1 has 6 O (1 at 1.62, 4 at 1.88 to 2.03 and 1 at 2.43 Å) [VO₆ octahedron, uneven bonds, angles 81 to 102°]. V2 has 4 O (1 at 1.67, 1 at 1.70 and 2 at 1.82 Å) [VO₄ tetrahedron, angles 106 to 113°]. Se has 3 O (1 at 1.69 and 2 at 1.82 Å) [SeO₃ trigonal pyramid]. O1 has 2 V at 1.70 and 2.43 Å (145° apart) and 1 Ba at 2.83 Å. O2 has 1 V at 1.62 Å and 2 Ba at 3.32 Å. O3 has 1 V at 1.67 Å and 1 Ba at 2.73 Å. O4 has 1 Se at 1.69 Å and 2 Ba at 2.92 Å. O5 has 1 Se at 1.82 Å, 1 V at 2.03 Å (Se–O–V 131°) and 2 Ba at 3.06 and 3.20 Å. O6 has 2 V at 1.82 and 1.88 Å (133° apart) and 1 Ba at 2.95 Å. The shortest V–V distance is 3.39 Å and Ba–V 3.75 Å.", "DFT ends in this structure both from the starting structure and from a learned potential's guess.", "Formation energy: −2.412 eV per atom, from bcc Ba (space group Im-3m), bcc V (space group Im-3m), trigonal Se (space group P3_121) and O₂ molecules.", "Magnetism: no moments survive from a start with parallel spins.", "Band gap (vdW-DF2): 1.73 eV, indirect, from the zone-boundary point k = (0, 0.5, 0.5) to Γ. The least direct gap is 1.75 eV, at Γ. Here k is in the reciprocal axes of the conventional cell."]}, "run_times": {"this_calculation": ["The learned potential PET-OMat, first guess at the structure, which DFT may not use (48 atoms): 17 s on 4 vCPUs (AMD EPYC).", "VASP, vdW-DF2 single point, 3 runs (48 atoms): from 9.1 min (8 k-points, spin-polarised, light settings) to 13 min (36 k-points) on 32 vCPUs (AMD EPYC), summing to 34 min.", "The learned potential PET-OMat, finite-difference Hessian to precondition DFT's relaxation, 2 runs (48 atoms): 11 to 12 s each on 4 vCPUs (Intel Xeon).", "VASP, vdW-DF2 relaxation, 2 runs (48 atoms, 7 steps): 21 min (6 k-points) and 29 min (8 k-points) on 32 vCPUs.", "VASP, vdW-DF2 single point with band energies (48 atoms, 16 k-points, bands at 71 k-points): 51 min on 32 vCPUs (AMD EPYC).", "Together these used 72 vCPU-hours."]}}